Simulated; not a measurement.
{"formula": "Zr6Fe2Zn", "space_group": "Immm", "property": "altermagnetism and spin splitting", "method": {"name": "r²SCAN", "program": "dft", "known_error": "Its classing of a given order agreed with a second analysis for all 137 antiferromagnets in our tests, so it is as sure as the calculated order and structure."}, "notes": ["The remaining notes are on the crystal's structure and ground state.", "r²SCAN puts the magnetic metals Cr, Fe and Co too low in energy beside many of their compounds, so one that has been made can seem unstable, most of all where that element is among its competing phases.", "r²SCAN can give a metal moments that are too large, or that the real one lacks, and can choose the wrong order."], "caution": "The crystal's structure or ground state is in some doubt; see the notes after the results.", "structure": {"cell": {"a": 8.502, "b": 8.665, "c": 9.642}, "sites": [["Zr", "8l", 0, 0.3019, 0.2342], ["Zr", "8m", 0.1923, 0, 0.1764], ["Zr", "8n", 0.2891, 0.3112, 0], ["Fe", "4g", 0, 0.1702, 0], ["Fe", "4i", 0, 0, 0.3786], ["Zn", "2b", 0, 0.5, 0.5], ["Zn", "2d", 0.5, 0, 0.5]], "relaxed_in": "r²SCAN", "starting_structure": "a calculated one from the Alexandria database"}, "values": {"is_altermagnet": false, "largest_spin_moment_within_a_sphere_μB": 1.54}, "ground_state": {"method": "r²SCAN", "program": "dft", "energy_above_hull_meV_per_atom": 122, "magnetic_order": "antiferromagnetic"}, "notes_on_the_results": {"notes": ["In the calculated order, spins are parallel out to 2.34 Å, and opposed in all of the Fe1–Fe1 pairs at 2.95 Å and in half of the Fe1–Fe2 pairs at 3.94 Å. An element's sites are numbered as they come in the structure. The real crystal's pattern can be another.", "It isn't an altermagnet, since a translation takes one spin's atoms to the other's, which makes the two spins' bands the same at every k-point. None of the orders that were searched is one.", "The remaining notes are on the crystal's structure and ground state.", "In its magnetic order, a distortion strains the crystal by up to 0.3%, which is averaged out in the structure that is given."]}}